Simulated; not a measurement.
{"title": "C(CH₃)₃* → H* + CH₂C(CH₃)₂(g), at two bonded surface atoms (In–C(CH₃)₃ and bare Sb) on InSb(110)", "sort": "β-hydride elimination", "process": "epitaxy on InSb from the vapour, or its doping, pretreatment or contamination", "equation": "C(CH₃)₃* → H* + CH₂C(CH₃)₂(g)", "surface": "InSb(110): unreconstructed, and the face of cleavage rather than the usual one of growth. It is clean but for the reacting site. The site is two bonded surface atoms (In and Sb), of which the first bears C(CH₃)₃ and the second nothing. In the equation, * marks a group on the surface.", "series": [{"series": "β-hydride elimination, as the crystal changes (reaction: C(CH₃)₃* → H* + CH₂C(CH₃)₂(g); face: (110); cover of the other sites: none; site: two bonded surface atoms; other atom's group: nothing)", "what_changes": "the crystal", "here": "InSb, at two bonded surface atoms (In–C(CH₃)₃ and bare Sb)"}, {"series": "β-hydride elimination, as the reaction changes (crystal: InSb; face: (110); cover of the other sites: none; site: two bonded surface atoms; other atom's group: nothing)", "what_changes": "the reaction", "here": "C(CH₃)₃* → H* + CH₂C(CH₃)₂(g), at two bonded surface atoms (In–C(CH₃)₃ and bare Sb)"}], "method": {"slab": "The slab has 5 atomic layers, and was built at the bulk's r²SCAN+rVV10 lattice constants. Its lowest layer is held, as is the underside's ending of H. The top's reconstruction and cover were chosen, and weren't tested against others. For this record DFT relaxed all but the 24 held atoms of the slab's 85 (In₃₀Sb₃₀C₄H₂₁), in a periodic cell of 13.83 by 13.04 Å at 90° (1.80 nm²) that is 30 Å high.", "dft": "Plane-wave PAW DFT in our DFT code, with a cutoff of 510 eV (around which the plane waves fade out), a 2×2 mesh of k-points shifted from Γ by 0.5 and 0.5 of a step, Gaussian smearing of 0.02 eV and a dipole correction. Each gas is one molecule in a box, at the same cutoff. Structures were converged on r²SCAN+rVV10's own forces, to 0.03 eV/Å unless a doubt says otherwise, by our optimiser, in which a learned potential only chooses the next point. Each energy is then a single point with a search for lower electronic states, magnetic ones included. The values in HSE06-D3(BJ), rev-vdW-DF2 and RPBE are such single points on r²SCAN+rVV10's structures, and not those methods' own minima or saddles. RPBE has no dispersion term, so can put a state that dispersion binds, as it does a large adsorbed molecule, far too high.", "search": "Paths were searched with the potential PET-MAD (PET-MAD-S 1.6, learned from r²SCAN without spin), with D3(BJ) added. From 12 choices of reacting atoms it relaxed 294 poses with the bonds half made, tried to climb from 27 of them to saddles, and drove the bonds from 30 other starts, and found 4 paths, repeats included. The choices were of these sorts: the group's β H atom goes to the In atom that bore the alkyl; the group's β H atom goes to a surface Sb atom that is bonded to its site; the group's β H atom goes to a surface In atom that is two bonds from its site. One of the lowest paths was then tried in DFT. A path, or another reaction altogether, may exist.", "zero_point_terms": "They are harmonic, from the vibrations of 17 atoms at and around the reacting bonds, with all the others held. Each is for r²SCAN+rVV10's own states, and needn't suit a method whose value is between others.", "warnings": "The optimiser's points go through the program's interface for dynamics, which can warn of a trajectory's energy whenever the search jumps to an unrelated structure. A real change of electronic state at a given structure shows against its single point, and is then listed as a doubt."}, "known_errors": ["Too few measurements were found to check this sort of step. Against 2 barriers to ethylene's leaving from ethyl groups on Si(001), with and without Ge, with zero-point terms added and the lowest of our mechanisms for each, r²SCAN+rVV10 was off by 0.06 eV on average (3% of their mean size), and too high in 1. On the same structures the error was 0.17 eV (9%) in HSE06-D3(BJ), 0.16 eV (8%) in rev-vdW-DF2, 0.59 eV (31%) in RPBE. Both references rest on desorption peaks with an assumed prefactor, and are uncertain by about 15%.", "In 94 random steps of this kind, a second search with two to four times the tries found a path more than 0.1 eV lower, or one with no barrier, in 6, where barriers averaged 1.0 eV. Six slower ones hadn't ended, and neither search can find a mechanism that wasn't among its routes.", "On our structures, mostly of non-metals, VASP's single points repeated 133 of r²SCAN+rVV10's barriers to 0.008 eV on average (1% of their mean size), and 159 reaction energies to 0.012 eV (1%). A finer k-mesh moved such values by under 0.01 eV on average (under 1%), and by 0.17 eV at most.", "Energies are electronic ones, extrapolated to no smearing, with no zero-point, thermal or entropy terms and no spin–orbit coupling. They hold for this slab and coverage, and the slab's size wasn't varied for this case."], "reacting_bonds": {"where_the_product's_search_began": "the group's β H atom goes to the In atom that bore the alkyl", "bonds_to_form": ["H76–In8"], "bonds_to_break": ["C74–H76", "In8–C73"], "bonds_free_to_break_or_stay": ["In8–C74"]}, "outcome": "No path for this step was found, so the barrier is unknown. One search ended thus: “The path has a hump, at which no saddle was found.” The surface after the step is the product that the potential put first, relaxed by DFT. The lowest product found is another.", "values": [{"quantity": "barrier", "definition": "No path was found.", "eV": null}, {"quantity": "reaction energy", "definition": "The energy of the products apart less that of the surface before the step. It's negative where the step releases energy.", "eV": {"r²SCAN+rVV10": 1.3, "HSE06-D3(BJ)": 1.53, "rev-vdW-DF2": 0.94, "RPBE": 0.2}, "agreement": "The slab's 3 methods with dispersion agree on the sign, and span 0.59 eV, or 45% of r²SCAN+rVV10's value. RPBE, without dispersion, has the same sign as r²SCAN+rVV10.", "zero_point_term_to_add_eV": {"r²SCAN+rVV10": -0.16}}, {"quantity": "reaction energy to the lowest product found", "definition": "The same equation's energy, to the lowest product found, which DFT relaxed from a like state that this or another case had reached on the same face. This case's series take this value. In it In8 is bonded to Sb20, Sb5 and Sb4; H76 is bonded to Sb10.", "eV": {"r²SCAN+rVV10": 1.12, "HSE06-D3(BJ)": 1.17, "rev-vdW-DF2": 0.83, "RPBE": 0.08}, "agreement": "The slab's 3 methods with dispersion agree on the sign, and span 0.34 eV, or 30% of r²SCAN+rVV10's value. RPBE, without dispersion, has the same sign as r²SCAN+rVV10."}], "notes": ["HSE06-D3(BJ)'s values are less sure, since the program warned of the surface after the step (gap may close)."], "states": {"about": "All of these are r²SCAN+rVV10's, unless a key names another method. An atom's number is its place in the cell, and a bonded neighbour is any atom within about 1.3 times the sum of the covalent radii, which at a saddle can be a mere contact. Energies count from the surface before the step, with any arriving gas far away. Stiff vibrations are the harmonic ones above 1300 cm⁻¹, of the atoms around the reacting bonds alone. Atoms' moments are Hirshfeld's. A slab's gap and edges are those of the whole thin slab at its k-points, surface states and underside included, so they aren't the material's own. Those points omit Γ, so they can overstate even the slab's gap, and serve only to compare states. Where a molecule has no bound empty level, its LUMO is a state of its box. The dipole is the whole cell's, and is positive where its positive end is on top.", "in_order": [{"state": "the surface before the step", "is": "a minimum", "energy_eV": 0.0, "lengths_Å": {"H76–In8": 3.33, "C74–H76": 1.09, "In8–C73": 2.66, "In8–C74": 3.37}, "bonded_neighbours_Å": {"In8": "C73 2.66, Sb4 2.83, Sb5 2.84, Sb20 2.84", "C73": "C82 1.49, C74 1.49, C78 1.49, In8 2.66", "C74": "H77 1.09, H76 1.09, H75 1.10, C73 1.49", "H76": "C74 1.09"}, "bader_charges_e": {"In8": 0.55, "C73": -0.11, "C74": 0.02, "H76": 0.01}, "moments_muB": {"cell": 1.0, "C73": 0.45}, "gap_eV": {"r²SCAN+rVV10": 0.8, "HSE06-D3(BJ)": 1.08}, "band_edges_from_the_vacuum_eV": {"r²SCAN+rVV10": {"highest_filled": -4.65, "lowest_empty": -3.86}, "HSE06-D3(BJ)": {"highest_filled": -4.79, "lowest_empty": -3.71}}, "dipole_e_Å": 0.63}, {"state": "the surface after the step", "is": "a minimum", "lengths_Å": {"H76–In8": 1.74}, "stiff_vibrations_per_cm": [1720], "bonded_neighbours_Å": {"In8": "H76 1.74, Sb20 2.85, Sb4 2.86, Sb5 2.86", "H76": "In8 1.74"}, "bader_charges_e": {"In8": 0.65, "H76": -0.35}, "moments_muB": {"cell": 0.97}, "gap_eV": {"r²SCAN+rVV10": 0.06, "HSE06-D3(BJ)": 0.13}, "band_edges_from_the_vacuum_eV": {"HSE06-D3(BJ)": {"highest_filled": -5.33, "lowest_empty": -5.2}}, "dipole_e_Å": 0.0}, {"state": "the leaving gas", "is": "a molecule of C₄H₈", "bonded_neighbours_Å": {"C73": "C74 1.33, C78 1.50, C82 1.50", "C74": "H77 1.08, H75 1.08, C73 1.33"}, "bader_charges_e": {"C73": -0.01, "C74": -0.05}, "homo_lumo_gap_eV": {"r²SCAN+rVV10": 5.79, "HSE06-D3(BJ)": 6.18}}]}, "structures": {"about": "Positions in Å of the reacting groups and the atoms that hold them, with the vacuum along +z. The slab is periodic in its plane, so two bonded atoms may be printed a cell apart. The minima and saddles are r²SCAN+rVV10's.", "the surface before the step": "Sb4 2.22 4.40 16.88; Sb5 6.92 4.50 16.92; In8 4.54 5.95 16.39; Sb20 4.60 8.00 14.42; C73 4.28 7.14 18.76; C74 2.85 7.56 18.82; H75 2.72 8.25 19.67; H76 2.54 8.12 17.93; H77 2.17 6.72 18.97; C78 4.68 6.06 19.71; H79 4.58 6.45 20.74; H80 4.03 5.18 19.64; H81 5.72 5.75 19.58; C82 5.27 8.23 18.51; H83 5.36 8.85 19.42; H84 6.27 7.85 18.28; H85 4.95 8.90 17.71", "the surface after the step": "Sb4 2.36 4.63 16.90; Sb5 6.86 4.63 16.90; In8 4.61 6.40 16.73; Sb20 4.61 7.98 14.36; H76 4.61 7.51 18.07"}, "run_times": ["relaxations with the learned potential PET-MAD and D3(BJ) (85 atoms): 35 s on 8 vCPUs (AMD EPYC).", "search for the step's paths with the learned potential PET-MAD and D3(BJ), 2 runs (85 atoms): 1,356 to 1,434 s each on 16 vCPUs (AMD EPYC, Intel Xeon).", "r²SCAN+rVV10 relaxation in our DFT code, with the learned potential PET-MAD choosing the steps (85 atoms): 557 s on 32 vCPUs (AMD EPYC).", "r²SCAN+rVV10 single point in our DFT code, with a search for lower electronic states (85 atoms): 108 s on 32 vCPUs (AMD EPYC).", "r²SCAN+rVV10 search for saddles and their ends in our DFT code, with the learned potential PET-MAD choosing the steps, 2 runs (85 atoms): 8,985 to 22,549 s each on 32 vCPUs (Intel Xeon).", "search for the lowest product with the learned potential PET-MAD and D3(BJ) (85 atoms): 242 s on 16 vCPUs (AMD EPYC).", "r²SCAN+rVV10 relaxation in our DFT code, with the learned potential PET-MAD choosing the steps, 2 runs (73 atoms): 264 to 729 s each on 16 vCPUs (Intel Xeon).", "r²SCAN+rVV10 single point in our DFT code, with a search for lower electronic states, 2 runs (73 atoms): 225 to 448 s each on 16 vCPUs (AMD EPYC, Intel Xeon).", "r²SCAN+rVV10 relaxation of a molecule in our DFT code, with the learned potential PET-MAD choosing the steps (12 atoms): 50 s on 8 vCPUs (Intel Xeon).", "r²SCAN+rVV10 single point of a molecule in our DFT code, with a search for lower electronic states (12 atoms): 98 s on 8 vCPUs (Intel Xeon).", "rev-vdW-DF2 single point in our DFT code, with a search for lower electronic states, 2 runs (73 atoms): 141 to 357 s each on 16 vCPUs (AMD EPYC).", "RPBE single point in our DFT code, with a search for lower electronic states, 2 runs (73 atoms): 124 to 146 s each on 16 vCPUs (AMD EPYC).", "HSE06-D3(BJ) single point in our DFT code, with a search for lower electronic states (73 atoms): 861 s on 32 vCPUs (Intel Xeon).", "rev-vdW-DF2 single point of a molecule in our DFT code, with a search for lower electronic states (12 atoms): 25 s on 8 vCPUs (AMD EPYC 9755).", "RPBE single point of a molecule in our DFT code, with a search for lower electronic states (12 atoms): 12 s on 8 vCPUs (AMD EPYC 9755).", "HSE06-D3(BJ) single point of a molecule in our DFT code, with a search for lower electronic states (12 atoms): 30 s on 8 vCPUs (AMD EPYC 9755).", "rev-vdW-DF2 single point in our DFT code, with a search for lower electronic states (85 atoms): 137 s on 32 vCPUs (Intel Xeon).", "RPBE single point in our DFT code, with a search for lower electronic states (85 atoms): 119 s on 32 vCPUs (Intel Xeon).", "HSE06-D3(BJ) single point in our DFT code, with a search for lower electronic states, 2 runs (73 to 85 atoms): 28 to 30 s each on one H100.", "r²SCAN+rVV10 force constants by finite differences in our DFT code (73 atoms): 2,358 s on 16 vCPUs (Intel Xeon 6975P-C).", "r²SCAN+rVV10 force constants by finite differences in our DFT code (12 atoms): 415 s on 8 vCPUs (AMD EPYC 9755).", "r²SCAN+rVV10 force constants by finite differences in our DFT code (85 atoms): 3,737 s on 32 vCPUs (Intel Xeon)."]}